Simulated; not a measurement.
{"formula": "K2TlPu3O12", "space_group": "R-3m", "property": "relaxed structure and formation energy", "method": {"name": "r²SCAN", "program": "dft", "known_error": "On compounds of Pa to Cm in our tests, with or without rVV10, it missed over 50 measured formation enthalpies by 0.07 to 0.08 eV per atom and 147 volumes by 2.2% on average."}, "notes": ["A learned potential took the relaxation's first steps, and DFT finished it. No distortion of lower symmetry was looked for, except any that an order of spins or orbitals brings, so the crystal may be unstable against one.", "The values with spin–orbit coupling rest on a further run, with no atom moved and the spins started along c. All the others leave it out. With Pa to Cm we haven't tested the coupling's effect on the formation energy against measurement, and it can differ much between functionals and between programs.", "The hull is built from a list of measured and predicted phases of these elements, in the same method. Most of those were relaxed by a learned potential and then loosely by DFT, which in a few left the potential's cell as it was.", "In our tests the cohesive energies of Th to Cm missed by up to 1 eV per atom.", "Without spin–orbit coupling, which lowers free atoms of Tl, Pb, Bi and Po, the cohesive energy is too high.", "The density takes Pu's mass number as 244.", "A label such as O1 counts that element's sites, in the structure's order.", "The formation energy is relative to bcc K, hcp Tl, distorted δ-Pu (not its usual form, antiferromagnetic in r²SCAN, unlike the real metal) and O₂ molecules.", "Our list of phases has no other structure of this formula, so none was compared.", "A partly filled 5f shell has several states in r²SCAN, and a calculation can end in one that is up to 0.1 eV per atom above the lowest, with another gap and another ranking of the magnetic orders.", "The moments on plutonium are the spins alone, without the orbital moment, which opposes the spin and is usually as large or larger. The real moments on plutonium, and their order, may be quite different, or they may vanish.", "Plutonium has no stable isotope, so this crystal is radioactive.", "With spin–orbit coupling a gap in r²SCAN is usually too narrow, so it needn't be nearer the real one than the gap without.", "r²SCAN can choose the wrong magnetic order, or give one to a crystal that really has none."], "caution": "Some of these results are doubtful; see the notes after them.", "values": {"formation_energy_eV_per_atom": -2.233, "energy_above_hull_meV_per_atom": 88, "cohesive_energy_eV_per_atom": 4.88, "band_gap_eV": 1.15, "gap_is_direct": false, "least_direct_gap_eV": 1.21, "density_g_per_cm3": 6.42, "volume_Å3_per_atom": 17.34, "magnetic_order": "ferrimagnetic", "kind_of_order_is_decided_in_this_method": false, "net_moment_μB_per_formula_unit": 1.0, "formation_energy_with_spin_orbit_eV_per_atom": -2.311, "band_gap_with_spin_orbit_eV": 0.85, "dimensions_of_bonding": 3, "is_polar": false, "nearest_neighbours_Å": {"Pu–O": 1.79, "K–O": 2.79, "Tl–O": 3.0}, "neighbours": {"K": "6 O (3 at 2.79 and 3 at 3.16 Å) [3 more O at 3.64 Å]", "Tl": "12 O (6 at 3.00 and 6 at 3.04 Å)", "Pu": "6 O (2 at 1.79 and 4 at 2.12 Å, the nearest two 180° apart) [PuO₆ octahedron, uneven bonds, angles 87 to 93°]", "O1": "2 Pu at 2.12 Å (138° apart), 1 Tl at 3.04 Å and 1 K at 3.16 Å", "O2": "1 Pu at 1.79 Å, 1 K at 2.79 Å and 1 Tl at 3.00 Å"}, "shortest_distances_of_other_pairs_Å": {"Tl–Pu": 3.68, "K–K": 3.86, "Pu–Pu": 3.94}, "lowest_mixture_of_other_formulas": [{"formula": "K2Pu2O7", "space_group": "P-1", "share_of_atoms": 0.611, "formation_energy_eV_per_atom": -2.639, "structure_is_by_analogy": true}, {"formula": "PuO2", "space_group": "Fm-3m", "share_of_atoms": 0.167, "formation_energy_eV_per_atom": -3.581, "structure_is_from": "the Materials Project"}, {"formula": "Tl2O3", "space_group": "Ia-3", "share_of_atoms": 0.139, "formation_energy_eV_per_atom": -0.783, "structure_is_from": "the Materials Project"}, {"formula": "O2", "space_group": "C2/m", "share_of_atoms": 0.083, "formation_energy_eV_per_atom": -0.028, "structure_is_from": "the Materials Project"}], "energy_above_that_mixture_meV_per_atom": 88}, "structure": {"cell": {"a": 7.888, "c": 17.374}, "sites": [["K", "6c", 0, 0, 0.3889], ["Tl", "3a", 0, 0, 0], ["Pu", "9d", 0.5, 0, 0.5], ["O", "18h", 0.1299, 0.8701, 0.1422], ["O", "18h", 0.1313, 0.8687, 0.734]], "relaxed_in": "r²SCAN", "before_relaxation": {"source": "a calculated one from the Alexandria database", "space_group": "R-3m", "cell": {"a": 7.969, "c": 17.932}, "sites": [["K", "6c", 0, 0, 0.3833], ["Tl", "3a", 0, 0, 0], ["Pu", "9d", 0.5, 0, 0.5], ["O", "18h", 0.1287, 0.8713, 0.1459], ["O", "18h", 0.1352, 0.8648, 0.7339]]}}, "notes_on_the_results": {"notes": ["Through its 12 O, Tl shares faces with 6 Pu. Through its 6 O, Pu shares faces with 2 Tl, and corners with 4 Pu (Pu–O–Pu 138°). That count leaves out K.", "The magnetic order is undecided, since the lowest states are too close to rank with confidence.", "The band gap runs from the top of the valence bands at the zone-boundary point k = (0, 0, 1.5) in the minority spin to the bottom of the conduction bands at Γ in the other. The least direct gap within one spin lies at the zone-boundary point k = (0, 0, 1.5). r²SCAN puts the filled 5f levels of plutonium too high and the empty ones too low, so the real gap may be much wider than r²SCAN's, as it was by 1.5 to 2 eV in our tests of three dioxides. Here k is in the reciprocal axes of the conventional cell."]}, "run_times": {"relaxation_and_ground_state": ["The learned potential PET-OMat, first guess at the structure, which DFT may not use (18 atoms): 9 s on 4 vCPUs (AMD EPYC).", "r²SCAN single point, 6 runs (18 atoms): from 15 s (3×3×3 k-mesh, light settings) to 59 s (4×4×4 k-mesh, spin-polarised, light settings) on 4 vCPUs (Intel Xeon), summing to 3.6 min.", "r²SCAN single point, 12 runs (spin-polarised): from 10 s (36 atoms, 25 k-points, light settings) to 3.9 min (36 atoms, 32 k-points, light settings) on 16 vCPUs, summing to 13 min.", "r²SCAN relaxation (18 atoms, 3×3×3 k-mesh, spin-polarised, 7 steps): 62 s on 16 vCPUs (Intel Xeon).", "r²SCAN single point with band energies, 3 runs (18 atoms, spin-polarised): from 29 s (3×3×3 k-mesh, bands at 17 k-points) to 84 s (196 k-points, bands at 113 k-points) on 16 vCPUs (Intel Xeon), summing to 3.2 min.", "r²SCAN+SOC single point with band energies, 2 runs (18 atoms, 3×3×3 k-mesh): 2.4 min (bands at 17 k-points) and 10 min (with a search for the band edges over many further k-points) on 16 vCPUs (Intel Xeon).", "Together these used 8.2 vCPU-hours."]}}